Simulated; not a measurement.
{"formula": "CaYNi2Si4", "space_group": "Amm2", "property": "plasma frequency and Fermi velocity", "method": {"name": "r²SCAN", "program": "The DFT code and BoltzTraP2 26.3.1", "known_error": "In our tests on 28 metals, its plasma frequencies missed the measured ones by 13% in the median and were mostly too high, most of all in the magnets Fe and FeSn, at 1.7 and 2.6 times the measured."}, "notes": ["BoltzTraP2 interpolated the bands from 643 irreducible k-points. The sums over the Fermi surface are at 300 K, without spin–orbit coupling. The plasma frequency is Drude's, unscreened. All electrons are taken to have one mean free path λ, which isn't calculated. Correlations that make electrons heavier are left out."], "structure": {"cell": {"a": 3.926, "b": 4.029, "c": 16.588}, "sites": [["Ca", "2a", 0, 0, 0], ["Y", "2b", 0.5, 0, 0.2155], ["Ni", "2a", 0, 0, 0.7829], ["Ni", "2b", 0.5, 0, 0.4273], ["Si", "2a", 0, 0, 0.3559], ["Si", "2a", 0, 0, 0.6477], ["Si", "2b", 0.5, 0, 0.566], ["Si", "2b", 0.5, 0, 0.8563]], "relaxed_in": "r²SCAN", "starting_structure": "a calculated one from the Open Quantum Materials Database"}, "values": {"plasma_frequency_eV": 4.89, "rms_fermi_velocity_1e5_m_per_s": 6.79, "resistivity_times_mean_free_path_1e-16_ohm_m2": 14.2, "lowest_plasma_frequency_eV": 3.67, "highest_plasma_frequency_eV": 5.72, "resistivity_times_mean_free_path_along_best_axis_1e-16_ohm_m2": 10.1, "resistivity_times_mean_free_path_along_worst_axis_1e-16_ohm_m2": 24.4}, "ground_state": {"method": "r²SCAN", "program": "dft", "energy_above_hull_meV_per_atom": 0, "magnetic_order": "none"}, "notes_on_the_results": {"notes": ["The plasma frequency is 5.72 eV along a, 5.05 along b and 3.67 along c, with a root mean square of 4.89. On their own k-mesh, these sums have 0.33 states per eV and atom at the Fermi level.", "The resistivity times λ is 10.1 × 10⁻¹⁶ Ω m² along a, 14.0 along b and 24.4 along c, with a harmonic mean of 14.2."]}, "run_times": {"this_property": ["r²SCAN single point with band energies (8 atoms, 360 k-points, bands at 102 k-points): 22 s on 4 vCPUs (AMD EPYC).", "r²SCAN single point with band energies, 4 runs (8 atoms, 360 k-points): from 9 s (bands at 264 k-points) to 16 s (bands at 320 k-points) on 16 vCPUs (AMD EPYC), summing to 56 s.", "BoltzTraP2, band interpolation and Boltzmann transport, 3 runs (8 atoms): from 5 s (4 bands, 102 irreducible k-points) to 6 s (5 bands, 643 irreducible k-points) on 4 vCPUs (Intel Xeon), summing to 16 s.", "Together these used 17 vCPU-minutes."]}}